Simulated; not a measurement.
{"formula": "Na2Sr3PaS6", "space_group": "C2/m", "property": "magnetic ordering temperature, exchange couplings and magnons", "method": {"name": "r²SCAN+rVV10 fit to collinear orders' energies, with a classical Monte Carlo", "program": "The DFT code and UppASD 6.0.2", "known_error": "Our tests had too few crystals with such spins to give its error."}, "notes": ["These values belong to the calculated collinear order, which may well not be the real one, and another order would have others.", "The couplings are from the energies of collinear orders, with the relaxed crystal held. 10 runs were made, in cells of up to 24 atoms. The k-meshes have 30 to 32 points.", "The Curie–Weiss temperature is much rougher than an ordering temperature, and can have the wrong sign where couplings compete.", "With the same couplings, quantum spins S would have mean-field and Curie–Weiss temperatures (S + 1)/S times as large as these classical ones.", "The remaining notes are on the crystal's structure and ground state.", "Few compounds of Pa have been made, so a missing competing phase is likelier than usual.", "A partly filled 5f shell has several states in r²SCAN, and a calculation can end in one that is up to 0.1 eV per atom above the lowest, with another gap and another ranking of the magnetic orders.", "r²SCAN puts the filled 5f levels of protactinium too high and the empty ones too low, so the real gap may be much wider than r²SCAN's.", "With spin–orbit coupling a gap in r²SCAN+rVV10 is usually too narrow, so it needn't be nearer the real one than the gap without.", "r²SCAN+rVV10 can choose the wrong magnetic order, or give one to a crystal that really has none."], "caution": "The crystal's structure or ground state is in some doubt; see the notes after the results.", "values": {"curie_temperature_K": null}, "structure": {"cell": {"a": 7.206, "b": 12.463, "c": 7.128, "beta": 109.56}, "sites": [["Na", "4g", 0, 0.165, 0], ["Sr", "2c", 0, 0, 0.5], ["Sr", "4h", 0, 0.3282, 0.5], ["Pa", "2b", 0, 0.5, 0], ["S", "4i", 0.266, 0, 0.2377], ["S", "8j", 0.2371, 0.342, 0.2374]], "relaxed_in": "r²SCAN+rVV10", "starting_structure": "a calculated one from the Alexandria database"}, "ground_state": {"method": "r²SCAN+rVV10", "program": "dft", "energy_above_hull_meV_per_atom": 20, "magnetic_order": "ferromagnetic", "kind_of_order_is_decided_in_this_method": false}, "notes_on_the_results": {"notes": ["Because of the f moments of Pa, none of the figures below is given as a value.", "They are fitted to E = −Σ J e·e over pairs of unit vectors, so a positive J favours parallel spins. There are 5 couplings, out to 9.2 Å, which take in those of longer bonds. They have as many terms as there are energies, so nothing tests the fit. The spins are Pa 1.0 μB, by the orders' net moments. Spin–orbit coupling is left out, and the functional describes the f moments of Pa badly, so what follows may be far from the truth.", "The chief couplings in meV, each with the first atom's number of such neighbours: Pa–Pa +0.17 (2 at 7.13 Å), +0.05 (6 at 7.20 Å), −0.04 (2 at 8.27 Å), −0.02 (4 at 9.24 Å).", "All of one atom's couplings add up to: Pa +0.47 meV.", "Cooled in UppASD, the model ends in a spiral with a period of about 48 Å, under 0.01 meV per spin below this order. That gain is only 0.7% of the cooled state's energy. In that state the Pa–Pa pairs at 7.20 Å that are parallel in this order have a mean cosine of +0.88, and the Pa–Pa pairs at 8.27 Å that are parallel in this order have a mean cosine of +0.50. That is so near to this order that it counts as the same.", "In a classical Monte Carlo (UppASD) it orders at 0.85 K, against 1.8 K in mean field. The Curie–Weiss temperature is +1.8 K for these classical spins.", "Since this order isn't stable in the model, it has no magnons.", "The remaining notes are on the crystal's structure and ground state.", "The ground state's moments on protactinium are the spins alone, without the orbital moments that spin–orbit coupling brings. The real moments on protactinium, and their order, may be quite different, or they may vanish.", "The magnetic order is undecided, since the lowest states are too close to rank with confidence. The spins lie 7.1 Å or more apart and hardly couple, so they would be paramagnetic at all but the lowest temperatures.", "The gap depends on the order: in r²SCAN+rVV10 and on the same k-points, another state, with opposed spins and no net moment, has a gap that is 0.08 eV wider."]}, "run_times": {"this_property": ["r²SCAN+rVV10 single point, 10 runs (24 atoms, spin-polarised): from 9 s to 38 s (both of those: 32 k-points) on 16 vCPUs, summing to 3.6 min.", "UppASD, classical Heisenberg Monte Carlo temperature scan with the model's ground state (1 spin and 7 couplings per cell, supercells of some thousands of spins): 52 s on 16 vCPUs (AMD EPYC).", "Together these used 71 vCPU-minutes."]}}